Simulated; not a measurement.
{"formula": "Na2UTi2Te6", "space_group": "C2/m", "property": "magnetic ground state among collinear orders", "method": {"name": "r²SCAN+rVV10", "program": "dft", "known_error": "On compounds of Ce, Yb and the actinides in our tests, it told rightly whether a magnet has a net moment or is an antiferromagnet in 29 of 41, and gave moments to 30 of 43 that have no magnetic order. Its competing phases and elements may have used any of our builds. Put on one zero, their energies agreed within 0.13 meV per atom in nine of ten, but about one magnetic run in fifty ended in another state."}, "notes": ["The moments are spins alone, and a site's is that within a sphere whose radius is about 0.4 of its atom's shortest bond.", "A label such as Te1 counts that element's sites, in the structure's order.", "The values with spin–orbit coupling rest on a further run, with no atom moved and the spins started along c. All the others leave it out. A small change in an actinide's spin doesn't show that the coupling matters little.", "The polarisation is averaged over about 0.1 eV.", "A partly filled 5f shell has several states in r²SCAN, and a calculation can end in one that is up to 0.1 eV per atom above the lowest, with another gap and another ranking of the magnetic orders. In our tests, r²SCAN's volumes for metals with moments on uranium ran from 4% too small to 7% too large.", "The moments on uranium are the spins alone, without the orbital moment, which opposes the spin and is usually as large or larger. The real moments on uranium, and their order, may be quite different, and in many such metals they vanish.", "r²SCAN+rVV10 can give a metal moments that are too large, or that the real one lacks, and can choose the wrong order."], "caution": "Some of these results are doubtful; see the notes after them.", "structure": {"cell": {"a": 7.102, "b": 12.462, "c": 7.829, "beta": 107.24}, "sites": [["Na", "4g", 0, 0.1549, 0], ["U", "2c", 0, 0, 0.5], ["Ti", "4h", 0, 0.3288, 0.5], ["Te", "4i", 0.2894, 0, 0.2801], ["Te", "8j", 0.2515, 0.1764, 0.7252]], "relaxed_in": "r²SCAN+rVV10", "starting_structure": "a calculated one from the Alexandria database"}, "values": {"magnetic_order": "ferromagnetic", "kind_of_order_is_decided_in_this_method": false, "net_moment_μB_per_formula_unit": 4.0, "magnetisation_T": 0.14, "site_moments_μB": {"U": 2.31, "Ti": 0.9, "Te1": -0.09, "Te2": -0.08}, "spin_polarisation_at_fermi_level_percent": 100, "whole_band_gap_of_the_insulating_spin_eV": 1.07, "with_spin_orbit": {"sizes_of_spin_moments_μB": {"U": 2.11, "Ti": 0.94}, "net_spin_moment_μB_per_formula_unit": 3.93}, "without_it_on_the_same_k_points": {"sizes_of_spin_moments_μB": {"U": 2.3, "Ti": 0.9}, "net_spin_moment_μB_per_formula_unit": 4.0}, "list_of_orders_from_another_structure_or_filling": [{"order": "parallel spins", "energy_meV_per_magnetic_atom": 0}, {"order": "spins opposed in none of the Ti–Ti pairs at 4.04 Å, none of the Ti–U pairs at 4.09 Å and all of the U–U pairs at 7.87 Å", "energy_meV_per_magnetic_atom": 0.3}, {"order": "spins opposed in half of the Ti–Ti pairs at 4.04 Å, none of the Ti–U pairs at 4.09 Å and all of the U–U pairs at 7.87 Å", "energy_meV_per_magnetic_atom": 7.9}, {"order": "spins opposed in all of the Ti–Ti pairs at 4.04 Å, none of the Ti–U pairs at 4.09 Å and none of the U–U pairs at 7.87 Å", "energy_meV_per_magnetic_atom": 17.6}, {"order": "Ti opposed to U (spins opposed in none of the Ti–Ti pairs at 4.04 Å, all of the Ti–U pairs at 4.09 Å and none of the U–U pairs at 7.87 Å)", "energy_meV_per_magnetic_atom": 104}]}, "ground_state": {"method": "r²SCAN+rVV10", "program": "dft", "energy_above_hull_meV_per_atom": 30}, "notes_on_the_results": {"notes": ["By their coarse meshes of k-points, the list's energies can be several meV off.", "The runs in the list of orders had another structure, spin state or filling of the orbitals than the ground state, so their energies don't measure the coupling of its spins.", "The magnetic order is undecided, since an order that lay near or below parallel spins in rougher runs has no final run on this structure. The values are for the lowest that has one.", "This is the lowest state found from 16 collinear starts. The list's distances and energies, per U or Ti atom, are from rougher runs with fewer k-points, on the structure to which parallel spins first relaxed. With the two compared states relaxed and with the full k-points, the best other state (spins opposed in half of the Ti–Ti pairs at 4.04 Å, none of Ti–U at 4.09 Å and all of U–U at 7.87 Å) lies 35 meV per U or Ti atom higher. The list leaves out further states, from +8.3 up.", "Parallel spins gain 37 meV per U or Ti atom by a distortion that changes the crystal's symmetry, to which an opposed order led. Much of that gain may come from another filling of the f orbitals, and not from the atoms' moves.", "A distortion to a lower symmetry strains the crystal by up to 0.4% and shifts atoms by up to 0.05 Å, which is averaged out in the structure that is given. Before that averaging, Ti has 6 Te at 2.82 to 2.88 Å.", "Another order, which lay 0.3 meV per U or Ti atom above parallel spins in the rougher runs, has no final run on this state's structure. So their lead may be smaller.", "It is a half-metal, with its gap in the minority spin. DFT can miss strong correlation in the 5f bands of uranium, so the real states at the Fermi level may be quite different."]}}